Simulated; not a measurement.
{"property": "XPS core-level shifts at a defect", "host": "β-Ga₂O₃", "formula": "Ga2O3", "space_group": "C2/m", "defect": "In on a site of Ga next to Sn on a site of Ga", "symbol": "In_Ga–Sn_Ga(+1)", "charge": 1, "series": ["Core-level shifts of In in β-Ga₂O₃", "Core-level shifts of Sn in β-Ga₂O₃", "Core-level shifts of the host's atoms around a guest on a site of Ga next to Sn on a site of Ga in β-Ga₂O₃"], "method": "Every value is calculated by DFT, and not measured, in the plane-wave PAW program VASP 6.6.1. The cell has 170 sites, on a lattice from r²SCAN in our DFT code, with one mean-value k-point, a cutoff of 410 eV, a finer grid for the density than usual and the PAW files Ga_d_GW, In_d, O and Sn_d. The start is the lowest state of this charge in an earlier search of many sites, shapes and spins, in r²SCAN and HSE06. Its relaxation is in the meta-GGA r²SCAN, as a closed shell. That state's bonds, charges and core levels are used to choose at most three atoms, within 5.5 Å of the defect. On that structure, r²SCAN, the screened hybrid HSE06 and the GGA PBEsol give each one's binding energy as the difference of two total energies (ΔSCF), without and with a whole core hole. Its electron leaves the cell, the valence electrons relax, and the atoms and the other core electrons are held. The hole has no spin, and there is no spin–orbit coupling. Such an energy holds a constant of the PAW file, so only its shift is given, from a reference in the same supercell. Our own code aligns each cell with the perfect one by its far atoms' core levels, and takes out the potential of a charged defect's images, as Kumagai and Oba's point charges (Phys. Rev. B 89, 195205) in the crystal's calculated static permittivity. Bader charges are from critic2, with the smooth valence density summed in the whole density's basins, so they can differ from all-electron ones. The warm-ups start from neutral atoms' density, which in a charged cell draws a harmless warning from VASP's mixer (BRMIX).", "definitions": "A positive shift is to a higher binding energy. It's that between two peaks of one sample, with one Fermi level, in the limit of few defects. A defect that moves the Fermi level also moves all the peaks together, which isn't counted. A charged defect's own potential is counted, with no screening by free carriers or by a nearby defect of the other sign. The initial-state part is from the Kohn–Sham core level in the ground state, and the screening part is the rest, which is negative where the electrons screen the hole better than at the reference. The final state is the one that an SCF with a closed shell reached, and there are no satellites, widths or intensities. Few atoms lie beside a dilute defect, so a shift doesn't show that its peak could be seen. A small v is a vacancy.", "lab_check": "This method missed its lab check, whose mark was a mean miss of 25%. On 36 shifts of a host's atom with one or two known bonds changed, r²SCAN's mean miss was 0.63 eV, or 56% of the measured shifts' mean size (59% in HSE06 and 52% in PBEsol). Of the 34 that were measured at 0.3 eV or more, it gave 33 the right sign and 1 almost no shift, but it gave the smaller shift of Si–H in silicon the wrong sign. All are lines of O, C, Si, Ge or As, so no metal's line was checked, and none was measured at a lone defect in a bulk crystal. They are of the same bond at a surface, at an interface or in a film, where its strain, screening and charge differ. Our shift was too large in 13 of the 14 where our defect was charged (mostly O–H), and too small in 15 of the 22 where it was neutral. On 6 shifts between two forms of a guest, mostly in heavily doped or implanted samples, r²SCAN's mean miss was 2.55 eV (89%), with every sign right. Most of that miss is from two shifts in SiO₂ between forms of opposite charge, which it made about 2.5 times too large.", "known_error": "In our tests in r²SCAN, a cell about twice as large moved 35 shifts at 16 charged defects by a mean 0.02 eV (1.5% of their mean size) and at most 0.08, and 12 shifts at 6 neutral ones by a mean 0.04 eV (6%) and at most 0.15, at a deep defect in silicon. A cutoff of 600 eV with harder PAW files for the light elements moved 20 shifts by a mean 0.01 eV (0.7%). Like atoms' core levels in the perfect cells differ by up to 0.04 eV, and mostly by under 0.01, so a shift of under 0.1 eV means little. Searching 61 defects again, with three times the random moves, found a lower state at 7 of their 183 stable charges (4%).", "lines": [{"line": "In 3d", "atom": "In1", "which": "the defect's own In", "neighbours_in_r²SCAN": "6 O at 2.06 to 2.23 Å", "Bader_charge_in_r²SCAN_e": 1.97, "against": "the line of In_Ga(0) in the same crystal", "shift_eV": {"r²SCAN": 0.47, "HSE06": 0.47, "PBEsol": 0.45}, "agreement_between_methods": "The three methods agree on the sign. They span 0.02 eV, or 4% of their mean size.", "parts_in_r²SCAN_eV": {"initial_state": 0.47, "screening": 0.0}, "alignment_and_images_included_in_r²SCAN_eV": 0.38, "reference_sites_in_r²SCAN": [{"neighbours": "6 O at 2.07 to 2.20 Å", "Bader_charge_e": 1.97}]}, {"line": "Sn 3d", "atom": "Sn2", "which": "the defect's own Sn", "neighbours_in_r²SCAN": "6 O at 2.01 to 2.11 Å", "Bader_charge_in_r²SCAN_e": 2.55, "against": "the line of Sn_Ga(+1) in the same crystal", "shift_eV": {"r²SCAN": 0.01, "HSE06": 0.01, "PBEsol": 0.01}, "agreement_between_methods": "The three methods agree that it's within 0.1 eV of zero. They span 0.00 eV.", "parts_in_r²SCAN_eV": {"initial_state": 0.01, "screening": 0.0}, "alignment_and_images_included_in_r²SCAN_eV": 0.07, "reference_sites_in_r²SCAN": [{"neighbours": "6 O at 2.02 to 2.10 Å", "Bader_charge_e": 2.56}]}, {"line": "O 1s", "atom": "O10", "which": "the O whose bonds the defect changes most, or one of several such, which is on or near a site of its own, 2.1 Å from the nearest part of the defect", "neighbours_in_r²SCAN": "2 Ga at 1.89 to 2.12 Å, 1 Sn at 2.10 Å and 1 In at 2.19 Å", "Bader_charge_in_r²SCAN_e": -1.31, "against": "the line of O on the same kind of site in the perfect crystal", "shift_eV": {"r²SCAN": 0.63, "HSE06": 0.65, "PBEsol": 0.58}, "shift_from_the_mean_line_of_all_its_sites_eV": {"r²SCAN": 0.74, "HSE06": 0.75, "PBEsol": 0.69}, "agreement_between_methods": "The three methods agree on the sign. They span 0.07 eV, or 11% of their mean size.", "parts_in_r²SCAN_eV": {"initial_state": 0.68, "screening": -0.05}, "alignment_and_images_included_in_r²SCAN_eV": 0.46, "reference_sites_in_r²SCAN": [{"is_this_atom's": true, "share": 0.33, "neighbours": "4 Ga at 1.87 to 2.08 Å", "Bader_charge_e": -1.31, "shift_from_the_mean_eV": 0.1}, {"share": 0.33, "neighbours": "3 Ga at 1.84 to 1.94 Å", "Bader_charge_e": -1.3, "shift_from_the_mean_eV": 0.12}, {"share": 0.33, "neighbours": "3 Ga at 1.84 to 1.94 Å", "Bader_charge_e": -1.3, "shift_from_the_mean_eV": -0.22}]}], "structure_in_r²SCAN": {"shape": "One In lies on a 6-fold site of Ga, with 6 O at 2.06 to 2.23 Å. One Sn lies on a 6-fold site of Ga, with 6 O at 2.01 to 2.11 Å. Those two atoms are 3.23 Å apart. The site of Ga that holds In is of kind 2 of 2, which has 6 O at 1.94 to 2.07 Å in the perfect crystal. The site of Ga that holds Sn is of kind 2 of 2, which has 6 O at 1.94 to 2.07 Å in the perfect crystal.", "largest_force_eV_per_Å": 0.02, "triplet_above_the_closed_shell_at_this_structure_and_k_point_eV": 3.57, "nearest_and_most_shifted_atoms": {"columns": "atom, x, y and z (Å from the defect's middle), Bader charge (e), and initial-state shift (eV; Ga 2p, In 3d, O 1s and Sn 3d) from its own site in the perfect crystal, or for one of the defect's own atoms from its reference", "rows": ["In1 -0.902 -0.779 -1.090 +1.97 +0.47", "Sn2 0.903 0.779 1.090 +2.55 +0.01", "O3 2.882 0.769 1.448 -1.30 +0.71", "O4 0.531 2.370 2.282 -1.29 +0.76", "O5 0.514 -0.823 2.276 -1.29 +0.79", "O6 -2.939 -0.749 -1.391 -1.30 +0.16", "O7 -1.061 0.852 0.430 -1.31 +0.67", "O8 -0.434 -2.442 -2.252 -1.29 +0.25", "O9 -0.454 0.918 -2.235 -1.29 +0.33", "O10 1.141 -0.777 -0.298 -1.31 +0.68", "O11 1.050 2.320 -0.341 -1.31 +0.70", "O12 -0.993 -2.363 0.433 -1.30 +0.34", "Ga13 -0.855 -3.861 -1.011 +2.00 +0.24", "Ga14 0.878 3.883 1.064 +2.00 +0.44", "Ga15 0.900 -2.365 1.092 +2.00 +0.46", "Ga16 -0.901 2.366 -1.053 +2.00 +0.43"]}, "references": {"In_Ga(0)": "One In lies on a 6-fold site of Ga, with 6 O at 2.07 to 2.20 Å. The site of Ga that holds In is of kind 2 of 2, which has 6 O at 1.94 to 2.07 Å in the perfect crystal.", "Sn_Ga(+1)": "One Sn lies on a 6-fold site of Ga, with 6 O at 2.02 to 2.10 Å. The site of Ga that holds Sn is of kind 2 of 2, which has 6 O at 1.94 to 2.07 Å in the perfect crystal."}, "primitive_cell_Å": ["0.0000 3.0398 0.0000", "-1.3888 0.0000 5.6410", "6.1283 -1.5199 0.0022"], "supercell_matrix": [[-2, -2, -1], [-4, 1, 0], [1, -1, -2]], "nearest_image_Å": 12.6}, "run_times": ["r²SCAN relaxation in VASP, with core levels and a triplet's single point, 3 runs (170 atoms): 1,245 to 1,558 s each on 16 vCPUs (AMD EPYC, Intel Xeon).", "r²SCAN relaxation of the perfect cell in VASP, with core levels (170 atoms): 1,010 s on 16 vCPUs (AMD EPYC).", "r²SCAN single point in VASP, and its Bader charges in critic2, 4 runs (170 atoms): 614 to 787 s each on 16 vCPUs (AMD EPYC).", "r²SCAN single points without a core hole and with each, in VASP, from a semilocal warm-up, 4 runs (170 atoms): 1,236 to 5,213 s each on 16 vCPUs (AMD EPYC, Intel Xeon).", "HSE06 single point without a core hole, in VASP, from a semilocal warm-up, 4 runs (170 atoms): 2,408 to 3,447 s each on 16 vCPUs (AMD EPYC, Intel Xeon).", "HSE06 single point with a core hole, in VASP, from a semilocal warm-up, 8 runs (170 atoms): 2,415 to 3,892 s each on 16 vCPUs (AMD EPYC, Intel Xeon).", "PBEsol single points without a core hole and with each, in VASP, from a semilocal warm-up, 4 runs (170 atoms): 681 to 768 s each on 16 vCPUs (AMD EPYC, Intel Xeon).", "PBEsol single point without a core hole, in VASP, from a semilocal warm-up (170 atoms): 371 s on 16 vCPUs (AMD EPYC)."]}